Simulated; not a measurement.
{"series": "A molecule parts over two of the surface's atoms (the etchant: HBr; the proton's relay: none; the surface: bare monoclinic ZrO₂(001); the atoms to which its halves are drawn: Zr and O; the earlier steps' gas: HBr)", "what_changes": "the number of earlier steps on that atom", "about": "These values are gathered from the members' own records, and the series may have further members that aren't given here. A pair of members is compared in the methods that have both. The methods disagree on it if two put it in opposite orders, each by more than any stated margin, and it's otherwise too close to tell if one is within that margin. Signs are counted likewise. A percentage is null where the mean size is within the margin. Agreement between methods doesn't show that they're right.", "quantities": [{"quantity": "the largest rise on the whole way from the reactants to the products, any desorption included, in eV", "methods_and_checks": ["Plane-wave PAW DFT on slabs in VASP 6.6.1, with no zero-point terms. A learned potential proposed the structures, r²SCAN+rVV10 converged them, and any other method is a single point on those. This sort of step hasn't been checked against measurements. Where 17 saddles from the same search were set against experiments, mostly for small molecules on silicon and metals, r²SCAN+rVV10's energy from the gas was off by 0.38 eV on average (70% of their mean size), and too low in 16. These checks, and any counts of repeated searches, are from calculations in our DFT code, another code. The quickest 26 of 28 steps that were searched afresh in both codes had the same sort of outcome, though in one a search found only a part of the path. Their r²SCAN+rVV10 barriers and other energies differed by a mean 0.018 eV (under 2%), and by at most 0.05 eV but for two reaction energies (0.13 and 0.28 eV), whose searches probably found different products. The other 2 weren't compared. RPBE has no dispersion term, so can put a state that dispersion binds, as it does a large adsorbed molecule, far too high. The methods' agreement is therefore also counted without it."], "members": [{"member": "0", "note": "No saddle was found.", "r²SCAN+rVV10": 0.0}, {"member": "1", "note": "Its own record lists a doubt. Its saddle is very loose, or another motion's. In its path's product the new halogen lies nearer to a second cation, Zr87.", "r²SCAN+rVV10": 0.22, "HSE06-D3(BJ)": 0.21, "rev-vdW-DF2": 0.2, "RPBE": 0.18}, {"member": "2", "note": "The reacting atom loses a halogen on the way, so the path doesn't end in the named product. On its path the gas has already split at other atoms by intermediate 1, at +0.04 eV in r²SCAN+rVV10, and the way on to the named cation is uphill. In its path's product the new halogen lies nearer to a second cation, Zr85."}]}, {"quantity": "the reaction energy, in eV", "methods_and_checks": ["Plane-wave PAW DFT on slabs in VASP 6.6.1, with no zero-point terms. A learned potential proposed the structures, r²SCAN+rVV10 converged them, and any other method is a single point on those. This sort of step hasn't been checked against measurements. Where 17 saddles from the same search were set against experiments, mostly for small molecules on silicon and metals, r²SCAN+rVV10's energy from the gas was off by 0.38 eV on average (70% of their mean size), and too low in 16. These checks, and any counts of repeated searches, are from calculations in our DFT code, another code. The quickest 26 of 28 steps that were searched afresh in both codes had the same sort of outcome, though in one a search found only a part of the path. Their r²SCAN+rVV10 barriers and other energies differed by a mean 0.018 eV (under 2%), and by at most 0.05 eV but for two reaction energies (0.13 and 0.28 eV), whose searches probably found different products. The other 2 weren't compared. RPBE has no dispersion term, so can put a state that dispersion binds, as it does a large adsorbed molecule, far too high. The methods' agreement is therefore also counted without it."], "members": [{"member": "0", "note": "Its path ends as Br (on 2 Zr) + H (on 1 O). It's to the lowest product found, which is at another bond or site than the path. The path's own is -2.32 eV in r²SCAN+rVV10. The lowest product also has O68–Zr85 and Zr82–O93 formed, and Zr81–O93 parted, which its energy includes.", "r²SCAN+rVV10": -2.8, "HSE06-D3(BJ)": -2.99, "rev-vdW-DF2": -2.47, "RPBE": -1.66}, {"member": "1", "note": "Its own record lists a doubt. In its path's product the new halogen lies nearer to a second cation, Zr87. Its path ends as *ZrBr–Br + H (on 1 O), where Br99 is shared with Zr87.", "r²SCAN+rVV10": -1.36, "HSE06-D3(BJ)": -1.48, "rev-vdW-DF2": -1.17, "RPBE": -0.29}, {"member": "2", "note": "Its own record lists a doubt. On its path the gas has already split at other atoms by intermediate 1, at +0.04 eV in r²SCAN+rVV10, and the way on to the named cation is uphill. It's to the lowest product found, which is at another bond or site than the path. The lowest product also has Zr81–O93 and Zr83–O89 formed, and Zr81–O89 and Zr82–O93 parted, compared with the higher form of the surface. In the lowest product the surface's protons have also moved (H98 from O93 to O90). This value counts from a form of the surface 0.38 eV below the prepared one in r²SCAN+rVV10.", "r²SCAN+rVV10": -1.42, "HSE06-D3(BJ)": -1.52, "rev-vdW-DF2": -1.23, "RPBE": -0.49}], "agreement": {"margin": 0.03, "all methods but RPBE": {"on_each_member's_sign": {"agree": 3, "disagree": 0}, "on_each_pair's_order": {"agree": 3, "disagree": 0}}, "all methods": {"on_each_member's_sign": {"agree": 3, "disagree": 0}, "on_each_pair's_order": {"agree": 3, "disagree": 0}}, "HSE06-D3(BJ) against r²SCAN+rVV10": {"on_each_member's_sign": {"agree": 3, "disagree": 0}, "on_each_pair's_order": {"agree": 3, "disagree": 0}, "mean_difference": -0.137, "mean_absolute_difference_as_percent_of_the_mean_size": 7.3, "mean_absolute_difference_in_changes_between_members_as_percent_of_their_mean_size": 6.3}, "rev-vdW-DF2 against r²SCAN+rVV10": {"on_each_member's_sign": {"agree": 3, "disagree": 0}, "on_each_pair's_order": {"agree": 3, "disagree": 0}, "mean_difference": 0.237, "mean_absolute_difference_as_percent_of_the_mean_size": 12.7, "mean_absolute_difference_in_changes_between_members_as_percent_of_their_mean_size": 9.7}, "RPBE against r²SCAN+rVV10": {"on_each_member's_sign": {"agree": 3, "disagree": 0}, "on_each_pair's_order": {"agree": 3, "disagree": 0}, "mean_difference": 1.05, "mean_absolute_difference_as_percent_of_the_mean_size": 56.3, "mean_absolute_difference_in_changes_between_members_as_percent_of_their_mean_size": 14.6}}}, {"quantity": "the adsorption energy, in eV", "methods_and_checks": ["Plane-wave PAW DFT on slabs in VASP 6.6.1, with no zero-point terms. A learned potential proposed the structures, r²SCAN+rVV10 converged them, and any other method is a single point on those. This sort of step hasn't been checked against measurements. Where 17 saddles from the same search were set against experiments, mostly for small molecules on silicon and metals, r²SCAN+rVV10's energy from the gas was off by 0.38 eV on average (70% of their mean size), and too low in 16. These checks, and any counts of repeated searches, are from calculations in our DFT code, another code. The quickest 26 of 28 steps that were searched afresh in both codes had the same sort of outcome, though in one a search found only a part of the path. Their r²SCAN+rVV10 barriers and other energies differed by a mean 0.018 eV (under 2%), and by at most 0.05 eV but for two reaction energies (0.13 and 0.28 eV), whose searches probably found different products. The other 2 weren't compared. RPBE has no dispersion term, so can put a state that dispersion binds, as it does a large adsorbed molecule, far too high. The methods' agreement is therefore also counted without it."]}]}